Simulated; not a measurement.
{"formula": "Al2SiSe", "space_group": "I-42d", "property": "Seebeck coefficient against doping and temperature", "of": {"carriers": "holes"}, "method": {"name": "Boltzmann equation at a constant relaxation time, on HSE06's bands with spin–orbit coupling, as our own script fitted them to its levels and r²SCAN's", "program": "The DFT code and BoltzTraP2 26.3.1", "known_error": "In our only tests with gaps over 1 eV in r²SCAN, on three oxides and TiCoSb, whose gaps reach 2.2 eV, it fell short of all 14 measured coefficients, typically by a third."}, "notes": ["BoltzTraP2 interpolated the bands from 332 k-points that symmetry leaves distinct, and misses further points near the edges by about 2 meV.", "Each mass is that of one parabolic band with as many holes and the same conductivity or Seebeck coefficient.", "The values without an axis are for grains of all orientations side by side.", "While one sign of carrier conducts, the coefficient depends on how the relaxation time changes with energy, and not on its length. The second set of values has scattering in proportion to the density of states, which in doped crystals missed measurements by more, nearly always falling short, and sometimes had the wrong sign.", "Doping only moves the Fermi level in the static crystal's bands, which is crude at 10²¹ per cm³. Phonon drag and polarons are left out, and whether the crystal can be so doped or so heated isn't calculated.", "The remaining notes are on the crystal's structure and ground state.", "The gap in r²SCAN is typically 20 to 30% too narrow, by our tests."], "caution": "Some of these results are doubtful; see the notes after them.", "values": {"net_doping_per_cm3": [1e+18, 1e+19, 1e+20, 1e+21], "seebeck_coefficient_microvolt_per_K": {"300 K": [614, 417, 228, 81], "600 K": [712, 514, 318, 139], "900 K": [762, 564, 367, 177]}, "seebeck_coefficient_with_scattering_by_density_of_states_microvolt_per_K": {"300 K": [530, 334, 156, 41], "600 K": [640, 443, 250, 87], "900 K": [701, 503, 307, 127]}, "seebeck_coefficient_by_axis_microvolt_per_K": {"a": {"300 K": [609, 412, 223, 74], "600 K": [703, 505, 309, 130], "900 K": [753, 555, 358, 169]}, "c": {"300 K": [629, 432, 244, 99], "600 K": [735, 536, 340, 158], "900 K": [782, 583, 386, 193]}}, "conductivity_over_relaxation_time_1e18_per_ohm_m_s": {"300 K": [0.047, 0.47, 4.6, 37], "600 K": [0.039, 0.38, 3.8, 33], "900 K": [0.032, 0.32, 3.1, 28]}, "conductivity_over_relaxation_time_by_axis_1e18_per_ohm_m_s": {"a": {"300 K": [0.054, 0.53, 5.2, 39], "600 K": [0.041, 0.41, 4.0, 33], "900 K": [0.033, 0.33, 3.2, 28]}, "c": {"300 K": [0.035, 0.35, 3.4, 34], "600 K": [0.033, 0.33, 3.3, 32], "900 K": [0.03, 0.3, 3.0, 29]}}, "undoped_seebeck_coefficient_microvolt_per_K": {"900 K": -288}, "undoped_seebeck_coefficient_with_scattering_by_density_of_states_microvolt_per_K": {"900 K": -899}, "undoped_seebeck_coefficient_by_axis_microvolt_per_K": {"a": {"900 K": -302}, "c": {"900 K": -259}}, "undoped_conductivity_over_relaxation_time_1e18_per_ohm_m_s": {"900 K": 0.00023}, "undoped_conductivity_over_relaxation_time_by_axis_1e18_per_ohm_m_s": {"a": {"900 K": 0.00024}, "c": {"900 K": 0.00022}}, "undoped_carriers_of_each_sign_per_cm3": {"900 K": 2600000000000000.0}, "fermi_level_below_the_valence_band_top_eV": {"300 K": [-0.11, -0.05, 0.01, 0.12], "600 K": [-0.3, -0.18, -0.05, 0.1], "900 K": [-0.5, -0.33, -0.14, 0.06]}, "conductivity_mass_in_electron_masses": {"300 K": [0.6, 0.6, 0.61, 0.76], "600 K": [0.73, 0.73, 0.74, 0.86], "900 K": [0.88, 0.89, 0.9, 1.0]}, "seebeck_mass_in_electron_masses": {"300 K": [2.5, 2.6, 2.6, 2.8], "600 K": [2.7, 2.7, 2.7, 2.7], "900 K": [2.7, 2.7, 2.7, 2.6]}, "highest_power_factor_over_relaxation_time_1e10_W_per_m_K2_s": {"300 K": 29, "600 K": 65, "900 K": 89}, "doping_at_that_power_factor_per_cm3": {"300 K": 4e+20, "600 K": 7e+20, "900 K": 1e+21}, "seebeck_coefficient_at_that_power_factor_microvolt_per_K": {"300 K": 139, "600 K": 161, "900 K": 177}, "gap_of_these_bands_eV": 1.77}, "structure": {"cell": {"a": 5.702, "c": 11.528}, "sites": [["Al", "8d", 0.2298, 0.25, 0.125], ["Si", "4a", 0, 0, 0], ["Se", "4b", 0, 0, 0.5]], "relaxed_in": "r²SCAN", "starting_structure": "a calculated one from the Alexandria database"}, "ground_state": {"method": "r²SCAN", "program": "dft", "energy_above_hull_meV_per_atom": 71, "magnetic_order": "none"}, "notes_on_the_results": {"notes": ["The bands are r²SCAN's, corrected by a fit to HSE06's own levels at 42 k-points. Near the edges the fit misses a point that is left out of it by about 2 meV, on average.", "The bands have a gap of 1.77 eV, against a gap of 1.45 eV in r²SCAN with spin–orbit coupling.", "Within 0.3 eV of their top, the valence bands have maxima at a point near k = (0.29, 0.29, 0) (4 valleys), at Γ (one valley, 0.03 eV lower), at Γ (one valley, 0.07 eV lower), at the zone-boundary point k = (0.5, 0.5, 0) (2 valleys, in one spin–orbit branch, 0.18 eV lower) and further off at other points. Here k is in the reciprocal axes of the conventional cell. Valleys with a barrier of under 15 meV between them count as one. Where the coupling parts the spins, a valley that is named for a point may lie beside it.", "The undoped values hang on the gap, and the coefficient above all on the assumption that electrons and holes have the same relaxation time. At 900 K they hold only for a perfect crystal, since a real one's defects can outnumber so few carriers. At 900 K the coefficient can be tens of μV/K off, since the sums count no state over 18 kT from the Fermi level. At 300 and 600 K the gap is too wide for the sums to give them.", "The highest power factor is sought among the dopings of 10¹⁷ to 10²¹ per cm³ that give the coefficient the carriers' own sign, and leave the Fermi level within 0.5 eV of the gap. At 900 K it is still rising at one of those limits."]}, "run_times": {"this_property": ["r²SCAN+SOC single point with band energies, 3 runs (8 atoms, 75 k-points): from 12 s (bands at 27 k-points) to 29 s (bands at 198 k-points) on 16 vCPUs (AMD EPYC), summing to 59 s.", "r²SCAN+SOC single point with band energies, 4 runs (8 atoms, 75 k-points): from 12 s (bands at 4 k-points) to 15 s (bands at 10 k-points) on 4 vCPUs (AMD EPYC), summing to 57 s.", "Gaussian-process model of a hybrid's correction to the bands, 3 runs: 2 s each on 4 vCPUs (Intel Xeon), summing to 6 s.", "HSE06+SOC single point with band energies, 2 runs (8 atoms, 75 k-points, light settings): 70 s (bands at 12 k-points) and 84 s (bands at 18 k-points) on 16 vCPUs (AMD EPYC).", "BoltzTraP2, band interpolation and Boltzmann transport (8 atoms, 18 bands, 332 irreducible k-points): 12 s on 4 vCPUs (Intel Xeon).", "BoltzTraP2, band interpolation and search for valleys (8 atoms, 18 bands, 332 irreducible k-points): 10 s on 4 vCPUs (Intel Xeon).", "Together these used 62 vCPU-minutes."]}}